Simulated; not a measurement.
{"formula": "Hg2ZnTe3", "space_group": "Cc", "property": "self-trapping of a carrier as a small polaron", "of": {"carrier": "electron"}, "method": {"name": "r²SCAN+rVV10 supercell at one k-point, searched from several distortions in PBEsol, with the carrier's self-interaction avoided by taking its energy from an orbital of the distorted, neutral cell and its forces from a run with a twentieth of it", "program": "VASP 6.6.1, with our DFT code for the permittivities", "known_error": "In 34 cases in oxides and halides, of which only three were free holes, it agreed with measurement on whether a carrier traps itself."}, "notes": ["A starting distortion around a single atom was calculated for Hg, and for no other element.", "Only a few of the crystal's bonds and sites were distorted, so a trap elsewhere isn't ruled out.", "The values leave out spin–orbit coupling.", "The remaining notes are on the crystal's structure and ground state.", "With spin–orbit coupling a gap in r²SCAN+rVV10 is usually too narrow, so it needn't be nearer the real one than the gap without."], "caution": "The crystal's structure or ground state is in some doubt; see the notes after the results.", "structure": {"cell": {"a": 7.79, "b": 13.539, "c": 7.785, "beta": 109.25}, "sites": [["Hg", "4a", 0, 0.0847, 0], ["Hg", "4a", 0.0037, 0.2551, 0.4996], ["Zn", "4a", 0.0009, 0.42, 0.9984], ["Te", "4a", 0.1163, 0.4261, 0.3588], ["Te", "4a", 0.1212, 0.2603, 0.8824], ["Te", "4a", 0.1428, 0.0846, 0.3833]], "relaxed_in": "r²SCAN+rVV10", "starting_structure": "a calculated one from the Alexandria database"}, "values": {"trapping_energy_eV": 0.0}, "ground_state": {"method": "r²SCAN+rVV10", "program": "our DFT code", "energy_above_hull_meV_per_atom": 5, "magnetic_order": "none"}, "notes_on_the_results": {"notes": ["The supercell has 48 atoms, and its images lie 11.9 Å apart. In that cell, at one mean-value k-point, away from Γ, VASP relaxed two starting distortions with PBEsol, in which none bound the electron, and then the likeliest of them with r²SCAN+rVV10. In r²SCAN+rVV10, at that k-point, the undistorted cell's lowest empty orbital is 55% on Te, 35% on Hg and 10% on Zn, counting only what lies within spheres about the atoms, which would miss much of it if it is s-like.", "No self-trapped electron was found. From the likeliest starting structure it spread too far to count as localised in both functionals, even when the forces that it exerts on the atoms were artificially increased. So the trapping energy is given as 0. A large polaron, wider than the cell, isn't ruled out.", "The remaining notes are on the crystal's structure and ground state.", "In r²SCAN+rVV10, a gap as narrow as this crystal's is often half the real one, or less."]}, "run_times": {"this_property": ["Our DFT code, r²SCAN single point, 2 runs (12 atoms): 32 s (3×3×3 k-mesh) and 72 s (108 k-points) on 4 vCPUs (Intel Xeon).", "Our DFT code, r²SCAN single point with band energies, 3 runs (12 atoms, 4×4×4 k-mesh): from 23 s (bands at 5 k-points) to 75 s (bands at 94 k-points) on 4 vCPUs, summing to 2.3 min.", "Our DFT code, r²SCAN DFPT permittivity and Born charges with their ground state (12 atoms, 3×3×3 k-mesh): 14 min on 4 vCPUs (AMD EPYC 9R45).", "Our DFT code, r²SCAN DFPT Γ-point phonons with their ground state (12 atoms, 3×3×3 k-mesh): 3.7 min on one H100 GPU.", "pydefect, finite-size charge corrections: 3 s on 4 vCPUs (AMD EPYC)."]}}